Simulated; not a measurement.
{"series": "The ions of Ni(EtCp)₂₋ₙHₙ, in the gas", "what_changes": "the number of EtCp ligands that H replaces, n", "about": "These values are gathered from the members' own records, and the series may have further members that aren't given here. A pair of members is compared in the methods that have both. The methods disagree on it if two put it in opposite orders, each by more than any stated margin, and it's otherwise too close to tell if one is within that margin. Signs are counted likewise. A percentage is null where the mean size is within the margin. Agreement between methods doesn't show that they're right.", "quantities": [{"quantity": "the vertical ionisation energy, in eV", "methods_and_checks": ["Single points in PySCF, in a triple-zeta basis with diffuse functions (quadruple zeta for CCSD(T)), on ωB97X-D3(BJ) structures, with a shared spin–orbit shift and, unless the value is vertical, zero-point energy. A member may never have been made. The check that follows covers only the members that are marked as within it. On 24 measured vertical ionisation energies of transition metals' compounds (d⁰ and d¹⁰ halides and oxides, metallocenes and two carbonyls), ωB97M-V is off by a mean of 0.22 eV (2.3%), which passes the limit of 5% that was set beforehand, as do its trends."], "members": [{"member": "Ni(EtCp)2", "note": "It's within the check. In the reference determinant of B2GP-PLYP-D3(BJ), Ni(EtCp)2⁺ at the neutral's structure is a mixture of spins (⟨S²⟩ is 1.41, against 0.75 for a pure doublet), which makes B2GP-PLYP-D3(BJ) less sure.", "ωB97M-V": 6.6, "PBE0-D3(BJ)": 6.43, "r²SCAN-D4": 6.1, "B2GP-PLYP-D3(BJ)": 6.62}, {"member": "Ni(EtCp)H", "note": "In ωB97M-V, Ni(EtCp)H⁺ at the neutral's structure is a mixture of spins (⟨S²⟩ is 1.13, against 0.75 for a pure doublet), and no energy is corrected for that.", "ωB97M-V": 8.06, "PBE0-D3(BJ)": 7.96, "r²SCAN-D4": 7.71, "B2GP-PLYP-D3(BJ)": 8.28, "CCSD(T)": 8.05}, {"member": "NiH2", "note": "The methods disagree on the spin of NiH2: the singlet is lower in B2GP-PLYP-D3(BJ), by up to 0.54 eV. The relaxed NiH2 is taken as the triplet in every method. In ωB97M-V, NiH2⁺ at the neutral's structure is a mixture of spins (⟨S²⟩ is 1.18, against 0.75 for a pure doublet), and no energy is corrected for that.", "ωB97M-V": 9.94, "PBE0-D3(BJ)": 9.8, "r²SCAN-D4": 9.8, "B2GP-PLYP-D3(BJ)": 9.84, "CCSD(T)": 9.74}], "agreement": {"margin": 0.05, "all methods": {"on_each_member's_sign": {"agree": 3, "disagree": 0}, "on_each_pair's_order": {"agree": 3, "disagree": 0}}, "PBE0-D3(BJ) against ωB97M-V": {"on_each_member's_sign": {"agree": 3, "disagree": 0}, "on_each_pair's_order": {"agree": 3, "disagree": 0}, "mean_difference": -0.137, "mean_absolute_difference_as_percent_of_the_mean_size": 1.7, "mean_absolute_difference_in_changes_between_members_as_percent_of_their_mean_size": 2.1}, "r²SCAN-D4 against ωB97M-V": {"on_each_member's_sign": {"agree": 3, "disagree": 0}, "on_each_pair's_order": {"agree": 3, "disagree": 0}, "mean_difference": -0.33, "mean_absolute_difference_as_percent_of_the_mean_size": 4.0, "mean_absolute_difference_in_changes_between_members_as_percent_of_their_mean_size": 10.8}, "B2GP-PLYP-D3(BJ) against ωB97M-V": {"on_each_member's_sign": {"agree": 3, "disagree": 0}, "on_each_pair's_order": {"agree": 3, "disagree": 0}, "mean_difference": 0.0467, "mean_absolute_difference_as_percent_of_the_mean_size": 1.4, "mean_absolute_difference_in_changes_between_members_as_percent_of_their_mean_size": 9.6}, "CCSD(T) against ωB97M-V": {"on_each_member's_sign": {"agree": 2, "disagree": 0}, "on_each_pair's_order": {"agree": 1, "disagree": 0}, "mean_difference": -0.105, "mean_absolute_difference_as_percent_of_the_mean_size": 1.2, "mean_absolute_difference_in_changes_between_members_as_percent_of_their_mean_size": 10.1}}}, {"quantity": "the adiabatic ionisation energy, in eV", "methods_and_checks": ["Single points in PySCF, in a triple-zeta basis with diffuse functions (quadruple zeta for CCSD(T)), on ωB97X-D3(BJ) structures, with a shared spin–orbit shift and, unless the value is vertical, zero-point energy. A member may never have been made. Each ion has the lowest form that any start reached. Other isomers weren't searched for, and may lie lower. The check that follows covers only the members that are marked as within it. On 23 measured adiabatic ionisation energies of transition metals' compounds (small oxides, carbonyls, Cp compounds and three monofluorides), ωB97M-V is off by a mean of 0.22 eV (2.9%), which passes the limit of 5% that was set beforehand, as do its trends."], "members": [{"member": "Ni(EtCp)2", "note": "It's within the check. In the reference determinant of B2GP-PLYP-D3(BJ), Ni(EtCp)2⁺ is a mixture of spins (⟨S²⟩ is 1.24, against 0.75 for a pure doublet), which makes B2GP-PLYP-D3(BJ) less sure.", "ωB97M-V": 6.24, "PBE0-D3(BJ)": 6.1, "r²SCAN-D4": 5.76, "B2GP-PLYP-D3(BJ)": 6.1}, {"member": "Ni(EtCp)H", "note": "In the reference determinant of CCSD(T), Ni(EtCp)H⁺ is a mixture of spins (⟨S²⟩ is 1.06, against 0.75 for a pure doublet), which makes CCSD(T) and B2GP-PLYP-D3(BJ) less sure.", "ωB97M-V": 7.59, "PBE0-D3(BJ)": 7.53, "r²SCAN-D4": 7.32, "B2GP-PLYP-D3(BJ)": 7.69, "CCSD(T)": 7.46}, {"member": "NiH2", "note": "NiH2⁺ has 1 new H–H contact at a bonding distance (0.78 Å). So this value isn't comparable with an intact ion's. The methods disagree on the spin of NiH2: the singlet is lower in B2GP-PLYP-D3(BJ), by up to 0.54 eV. The relaxed NiH2 is taken as the triplet in every method.", "ωB97M-V": 7.26, "PBE0-D3(BJ)": 7.37, "r²SCAN-D4": 7.93, "B2GP-PLYP-D3(BJ)": 6.69, "CCSD(T)": 7.19}], "agreement": {"margin": 0.05, "all methods": {"on_each_member's_sign": {"agree": 3, "disagree": 0}, "on_each_pair's_order": {"agree": 2, "disagree": 1}}, "PBE0-D3(BJ) against ωB97M-V": {"on_each_member's_sign": {"agree": 3, "disagree": 0}, "on_each_pair's_order": {"agree": 3, "disagree": 0}, "mean_difference": -0.03, "mean_absolute_difference_as_percent_of_the_mean_size": 1.5, "mean_absolute_difference_in_changes_between_members_as_percent_of_their_mean_size": 18.5}, "r²SCAN-D4 against ωB97M-V": {"on_each_member's_sign": {"agree": 3, "disagree": 0}, "on_each_pair's_order": {"agree": 2, "disagree": 1}, "mean_difference": -0.0267, "mean_absolute_difference_as_percent_of_the_mean_size": 6.7, "mean_absolute_difference_in_changes_between_members_as_percent_of_their_mean_size": 85.2}, "B2GP-PLYP-D3(BJ) against ωB97M-V": {"on_each_member's_sign": {"agree": 3, "disagree": 0}, "on_each_pair's_order": {"agree": 3, "disagree": 0}, "mean_difference": -0.203, "mean_absolute_difference_as_percent_of_the_mean_size": 3.8, "mean_absolute_difference_in_changes_between_members_as_percent_of_their_mean_size": 49.6}, "CCSD(T) against ωB97M-V": {"on_each_member's_sign": {"agree": 2, "disagree": 0}, "on_each_pair's_order": {"agree": 1, "disagree": 0}, "mean_difference": -0.1, "mean_absolute_difference_as_percent_of_the_mean_size": 1.3, "mean_absolute_difference_in_changes_between_members_as_percent_of_their_mean_size": 18.2}}}, {"quantity": "the adiabatic electron affinity, in eV", "methods_and_checks": ["Single points in PySCF, in a triple-zeta basis with diffuse functions (quadruple zeta for CCSD(T)), on ωB97X-D3(BJ) structures, with a shared spin–orbit shift and, unless the value is vertical, zero-point energy. A member may never have been made. Each ion has the lowest form that any start reached. Other isomers weren't searched for, and may lie lower. The check that follows covers only the members that are marked as within it. On 36 measured adiabatic electron affinities of transition metals' compounds (mostly oxides and carbonyls, with only two halides), ωB97M-V is off by a mean of 0.20 eV (9.8%), which passes the limit of 12% that was set beforehand, as do its trends."], "members": [{"member": "Ni(EtCp)2", "note": "Ni(EtCp)2⁻ has 2 stretched or broken Ni–C bonds (2.85, 2.92 Å). So this value isn't comparable with an intact ion's.", "ωB97M-V": 0.62, "PBE0-D3(BJ)": 0.57, "r²SCAN-D4": 0.45, "B2GP-PLYP-D3(BJ)": 1.21}, {"member": "Ni(EtCp)H", "note": "The double hybrid lies 0.62 eV outside the other functionals' range for this value. Either side may be wrong, as where one determinant describes a species badly.", "ωB97M-V": 1.25, "PBE0-D3(BJ)": 1.12, "r²SCAN-D4": 1.05, "B2GP-PLYP-D3(BJ)": 1.86, "CCSD(T)": 1.28}, {"member": "NiH2", "note": "The methods disagree on the spin of NiH2: the singlet is lower in B2GP-PLYP-D3(BJ), by up to 0.54 eV. The relaxed NiH2 is taken as the triplet in every method. In B2GP-PLYP-D3(BJ) the adiabatic affinity is above the vertical detachment energy, by up to 0.15 eV in electronic energy, which a method's own lowest structures and states couldn't give. These are single points on ωB97X-D3(BJ)'s, so at least one of the two values is poor there.", "ωB97M-V": 1.81, "PBE0-D3(BJ)": 1.7, "r²SCAN-D4": 1.66, "B2GP-PLYP-D3(BJ)": 2.33, "CCSD(T)": 1.87}], "agreement": {"margin": 0.05, "all methods": {"on_each_member's_sign": {"agree": 3, "disagree": 0}, "on_each_pair's_order": {"agree": 3, "disagree": 0}}, "PBE0-D3(BJ) against ωB97M-V": {"on_each_member's_sign": {"agree": 3, "disagree": 0}, "on_each_pair's_order": {"agree": 3, "disagree": 0}, "mean_difference": -0.0967, "mean_absolute_difference_as_percent_of_the_mean_size": 7.9, "mean_absolute_difference_in_changes_between_members_as_percent_of_their_mean_size": 6.7}, "r²SCAN-D4 against ωB97M-V": {"on_each_member's_sign": {"agree": 3, "disagree": 0}, "on_each_pair's_order": {"agree": 3, "disagree": 0}, "mean_difference": -0.173, "mean_absolute_difference_as_percent_of_the_mean_size": 14.1, "mean_absolute_difference_in_changes_between_members_as_percent_of_their_mean_size": 4.2}, "B2GP-PLYP-D3(BJ) against ωB97M-V": {"on_each_member's_sign": {"agree": 3, "disagree": 0}, "on_each_pair's_order": {"agree": 3, "disagree": 0}, "mean_difference": 0.573, "mean_absolute_difference_as_percent_of_the_mean_size": 46.7, "mean_absolute_difference_in_changes_between_members_as_percent_of_their_mean_size": 7.6}, "CCSD(T) against ωB97M-V": {"on_each_member's_sign": {"agree": 2, "disagree": 0}, "on_each_pair's_order": {"agree": 1, "disagree": 0}, "mean_difference": 0.045, "mean_absolute_difference_as_percent_of_the_mean_size": 2.9, "mean_absolute_difference_in_changes_between_members_as_percent_of_their_mean_size": 5.4}}}, {"quantity": "the peak of the total cross section for ionisation by electrons, in Å²", "methods_and_checks": ["The binary-encounter-Bethe (BEB) model, on PySCF's Hartree–Fock orbitals with its threshold moved to DFT's ionisation energy, or on G₀W₀'s levels from ωB97X-D3(BJ). Both have core potentials beyond Ne. On 1 measured peak cross section of a transition metal's compound, BEB on Hartree–Fock's levels is off by 0.30 Å² (2.0%), but that is too few to judge."], "members": [{"member": "Ni(EtCp)2", "BEB on Hartree–Fock's levels": 34.0, "BEB on G₀W₀'s levels": 39.5}, {"member": "Ni(EtCp)H", "BEB on Hartree–Fock's levels": 18.4, "BEB on G₀W₀'s levels": 20.7}, {"member": "NiH2", "note": "The methods disagree on the spin of NiH2: the singlet is lower in B2GP-PLYP-D3(BJ), by up to 0.54 eV. The relaxed NiH2 is taken as the triplet in every method.", "BEB on Hartree–Fock's levels": 4.13, "BEB on G₀W₀'s levels": 4.45}], "agreement": {"BEB on G₀W₀'s levels against BEB on Hartree–Fock's levels": {"on_each_member's_sign": {"agree": 3, "disagree": 0}, "on_each_pair's_order": {"agree": 3, "disagree": 0}, "mean_difference": 2.71, "mean_absolute_difference_as_percent_of_the_mean_size": 14.4, "mean_absolute_difference_in_changes_between_members_as_percent_of_their_mean_size": 17.3}}}, {"quantity": "the mean static electronic polarisability, in Å³", "methods_and_checks": ["ωB97M-V without its VV10 term, in PySCF, with all electrons in x2c-TZVPPall and diffuse functions. The polarisability is the electronic part alone, from the dipole in small static fields. The check that follows covers only the members that are marked as within it. On 16 measured polarisabilities (of hydrides, halides, three metallocenes and OsO4), ωB97M-V is off by a mean of 0.31 Å³ (3.6%), which passes the limit of 6% that was set beforehand, as do its trends."], "members": [{"member": "Ni(EtCp)2", "ωB97M-V": 26.2}, {"member": "Ni(EtCp)H", "ωB97M-V": 15.6}, {"member": "NiH2", "note": "The methods disagree on the spin of NiH2: the singlet is lower in B2GP-PLYP-D3(BJ), by up to 0.54 eV. The relaxed NiH2 is taken as the triplet in every method.", "ωB97M-V": 4.92}]}]}